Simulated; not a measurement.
{"material": "amorphous Al₂Sr₂O₅ on monolayer WS₂", "family": "amorphous insulators on monolayer channels", "design": {"channel": "WS2", "host": "Sr", "guest": "Al", "share": 0.5, "nitrogen": 0}, "what": "one periodic stack of amorphous Al₂Sr₂O₅ and monolayer WS₂, with two interfaces", "formula": "Al28Sr28W12H8O74S24", "method": "A stack is periodic, with one perfect trigonal prismatic sheet of 12 formula units between the two faces of a film of the insulator. The film was melted and quenched alone by the learned potential PET-MAD, with every mass set to 25 u, and four hydrogens on each face, which extra anions balance (two H₂O in an oxide). Restraints kept it within 21 Å, the anions apart, and each hydrogen on an anion near its face. That potential, with D3's dispersion, laid the sheet on the film and set the stack's height. Then r²SCAN+rVV10 relaxed its atoms for up to about eight steps at Γ, and r²SCAN at one other k-point lined up the sheet and the film's middle by the potentials at their atoms. The insulator's edges are medians over 6 cells of the glass alone, which PET-MAD quenched and r²SCAN relaxed. They are from PBE0 with 1/ε∞ of exact exchange, in one snapshot of PET-MAD's zero-point and 300 K vibrations. The sheet is cut from the 2H crystal, as r²SCAN+rVV10 relaxes that. Its edges are the free sheet's in HSE06, each moved as spin–orbit coupling moves r²SCAN's. The code is our DFT code, but for the crystal, the spin–orbit shifts and the glass's ε∞, which are VASP's.", "check_against_measurements": {"summary": "This method failed its check, against 20 barriers for holes by photoemission on MoS₂ and WS₂ of one or more layers. A change of insulator was 1.31 eV off (root mean square), where 0.5 was allowed and predicting no change gives 1.28. The values were 1.0 eV off, and the worst, one each of TiO₂ and ZnO, 2.5 eV. Three changes of channel on silica were 0.95 eV off, against 0.57. Six conduction edges by internal photoemission were from 0.4 eV too low to 1.4 eV too high. These figures are from before hydrogen was tethered to the anions in the melt. The channel's gap, which the barrier for electrons subtracts, is unchecked, as are the density, the permittivity and the bonds.", "properties": {}}, "caveats": ["The barriers rest on the dipoles of the film's faces, which the potential and the assumed amount of hydrogen set, and the standard errors leave that out. The potential feels no long-range field, and nothing keeps a film unpolarised. So a stack's barriers are for the film's middle, between faces whose own can differ by 2 eV. An insulator that is grown on a sheet may meet it quite differently, and its screening of the sheet's gap isn't included.", "A stack has a gap if r²SCAN gives it over 0.3 eV at its one k-point. The others are averaged in, and the mean is unsound if they are the majority.", "By our own rule, a cell is partly crystallised if its cations' strongest Bragg peak is over half a perfect crystal's. Glassy ones have 0.15 to 0.4 of it, and some lie between.", "The hybrid's gaps of these glasses can miss those of real films by about 2 eV either way. Silica's is 9.9 eV against a measured 8.9 (Afanas'ev and Stesmans, 2000).", "The quick quench leaves defects in some films, such as molecules of water, or silicon with under four anions."], "against_photoemission": "This very pair wasn't compared. In the check's Al₂O₃ on monolayer WS₂, the barrier for holes is 0.32 eV above one group's measured value. This design may miss by another amount.", "this_stack": {"electron_barrier_ev": 2.965, "hole_barrier_ev": 1.089, "r2scan_gap_at_one_k_point_ev": 1.199}, "mean_of_all_stacks": {"electron_barrier_ev": 3.237, "hole_barrier_ev": 0.817, "percent_with_a_gap": 100.0}, "partly_crystallised": false, "strongest_bragg_peak_of_the_cations": 0.124, "closest_pair_across_without_hydrogen": {"atoms": "S–O", "angstrom": 2.86}, "hydrogens_on_no_anion": 0, "oxygens_with_two_or_more_hydrogens": 0, "quench_ps": 15.0, "structure_from_learned_potential": {"lattice_angstrom": [[10.97, 0.0, 0.0], [-5.485, 9.5, 0.0], [0.0, 0.0, 28.203]], "sites_fractional": [["W", 0.1732, 0.6744, 0.0547], ["S", 0.8384, 0.3403, 0.9994], ["S", 0.8386, 0.3404, 0.109], ["W", 0.3389, 0.0059, 0.0561], ["S", 0.0062, 0.6745, 0.9997], ["S", 0.0072, 0.6733, 0.1105], ["W", 0.1723, 0.174, 0.0547], ["S", 0.8395, 0.8403, 1.0], ["S", 0.84, 0.8414, 0.1109], ["W", 0.341, 0.5071, 0.0541], ["S", 0.0055, 0.1735, 0.9991], ["S", 0.0065, 0.1757, 0.1101], ["W", 0.5063, 0.8404, 0.0553], ["S", 0.1717, 0.5068, 0.9996], ["S", 0.1756, 0.508, 0.1086], ["W", 0.5062, 0.3403, 0.0554], ["S", 0.1737, 0.0065, 0.0], ["S", 0.1725, 0.008, 0.1107], ["W", 0.6735, 0.6742, 0.0556], ["S", 0.3407, 0.3399, 0.9991], ["S", 0.3387, 0.3411, 0.1099], ["W", 0.8397, 0.0073, 0.0553], ["S", 0.5085, 0.6752, 0.9998], ["S", 0.5049, 0.6728, 0.1104], ["W", 0.672, 0.1724, 0.0552], ["S", 0.3399, 0.8412, 0.9998], ["S", 0.3388, 0.8385, 0.1108], ["W", 0.8396, 0.508, 0.0549], ["S", 0.5048, 0.1716, 0.001], ["S", 0.5059, 0.1736, 0.111], ["W", 0.006, 0.8405, 0.0554], ["S", 0.6727, 0.5072, 0.0001], ["S", 0.6732, 0.5069, 0.1108], ["W", 0.0057, 0.3396, 0.0545], ["S", 0.6724, 0.0067, 0.9999], ["S", 0.6728, 0.0072, 0.1109], ["O", 0.9301, 0.0782, 0.3335], ["O", 0.4807, 0.8371, 0.562], ["Sr", 0.1157, 0.0652, 0.63], ["Al", 0.9433, 0.3239, 0.5018], ["Sr", 0.2852, 0.9905, 0.468], ["Al", 0.5798, 0.7965, 0.2873], ["Sr", 0.4183, 0.4329, 0.873], ["Sr", 0.2879, 0.32, 0.4942], ["O", 0.1233, 0.4327, 0.4881], ["O", 0.1721, 0.4171, 0.2605], ["O", 0.8855, 0.1596, 0.4754], ["Al", 0.6212, 0.8541, 0.5959], ["Al", 0.2136, 0.251, 0.7999], ["O", 0.1725, 0.0602, 0.7918], ["Al", 0.3117, 0.8354, 0.3245], ["O", 0.0005, 0.1432, 0.2313], ["Al", 0.91, 0.493, 0.7861], ["O", 0.5516, 0.8293, 0.6526], ["Sr", 0.5304, 0.1929, 0.8307], ["Sr", 0.0473, 0.2514, 0.4053], ["O", 0.5789, 0.3376, 0.6907], ["O", 0.0513, 0.503, 0.8215], ["O", 0.6452, 0.5876, 0.4013], ["O", 0.1484, 0.9144, 0.688], ["O", 0.314, 0.9225, 0.2127], ["Sr", 0.6677, 0.2474, 0.3896], ["O", 0.9429, 0.3194, 0.564], ["Sr", 0.8377, 0.1697, 0.7222], ["O", 0.5312, 0.6275, 0.7085], ["Al", 0.0921, 0.8071, 0.5601], ["Sr", 0.476, 0.4247, 0.6301], ["Sr", 0.2886, 0.6024, 0.4308], ["O", 0.1716, 0.201, 0.8663], ["O", 0.3363, 0.419, 0.406], ["O", 0.7348, 0.395, 0.8013], ["Sr", 0.1718, 0.023, 0.2295], ["O", 0.5515, 0.8007, 0.4395], ["O", 0.6706, 0.7183, 0.5885], ["Al", 0.8248, 0.7546, 0.625], ["O", 0.3513, 0.765, 0.7174], ["O", 0.5106, 0.0431, 0.4411], ["O", 0.7307, 0.7236, 0.4874], ["Al", 0.4231, 0.1813, 0.3125], ["O", 0.5328, 0.3423, 0.455], ["O", 0.5501, 0.0703, 0.7055], ["O", 0.6618, 0.4799, 0.5432], ["Al", 0.3688, 0.6214, 0.6956], ["O", 0.2411, 0.4254, 0.8153], ["O", 0.3075, 0.2346, 0.5711], ["Sr", 0.345, 0.4225, 0.3159], ["O", 0.2067, 0.941, 0.8767], ["O", 0.4053, 0.3112, 0.7943], ["O", 0.9683, 0.6704, 0.7685], ["O", 0.4414, 0.5472, 0.5246], ["Al", 0.4991, 0.9231, 0.7426], ["O", 0.1476, 0.6899, 0.307], ["O", 0.7466, 0.488, 0.2482], ["O", 0.7152, 0.9324, 0.2556], ["O", 0.8426, 0.4493, 0.3305], ["O", 0.3211, 0.5738, 0.9028], ["Al", 0.8722, 0.1962, 0.6093], ["Al", 0.1803, 0.3584, 0.6736], ["Sr", 0.5649, 0.0387, 0.2317], ["O", 0.5268, 0.3068, 0.9008], ["Sr", 0.8517, 0.4735, 0.5886], ["O", 0.1064, 0.6784, 0.594], ["Sr", 0.7818, 0.6537, 0.3175], ["Al", 0.4969, 0.4176, 0.4064], ["O", 0.8212, 0.6077, 0.6482], ["O", 0.8025, 0.3704, 0.4889], ["Sr", 0.3448, 0.1272, 0.725], ["O", 0.1477, 0.0957, 0.4442], ["Al", 0.1203, 0.0269, 0.8517], ["Al", 0.5212, 0.919, 0.4057], ["O", 0.5871, 0.2087, 0.2927], ["O", 0.6566, 0.792, 0.3403], ["O", 0.9648, 0.8471, 0.5844], ["O", 0.5274, 0.6206, 0.2662], ["O", 0.4597, 0.1363, 0.6262], ["O", 0.2697, 0.2666, 0.6785], ["O", 0.9797, 0.7013, 0.3773], ["O", 0.0107, 0.2325, 0.6506], ["O", 0.8362, 0.8943, 0.4114], ["Sr", 0.076, 0.9526, 0.361], ["O", 0.6586, 0.9141, 0.7445], ["O", 0.0607, 0.7856, 0.499], ["Sr", 0.0429, 0.654, 0.6869], ["Sr", 0.6209, 0.4891, 0.7509], ["Al", 0.0198, 0.5779, 0.3499], ["O", 0.4337, 0.8204, 0.2852], ["O", 0.2992, 0.5213, 0.6402], ["Sr", 0.6337, 0.0299, 0.5087], ["O", 0.4875, 0.3131, 0.3579], ["Al", 0.7768, 0.9585, 0.364], ["Al", 0.995, 0.2993, 0.2352], ["O", 0.674, 0.0348, 0.3737], ["Al", 0.6507, 0.8082, 0.6968], ["Al", 0.8962, 0.0097, 0.2722], ["O", 0.7747, 0.0226, 0.5863], ["O", 0.8283, 0.2624, 0.2518], ["Al", 0.1082, 0.4145, 0.7737], ["Al", 0.6194, 0.6163, 0.533], ["Sr", 0.0951, 0.3823, 0.8849], ["Sr", 0.2174, 0.6796, 0.2267], ["O", 0.3157, 1.0, 0.328], ["Sr", 0.2635, 0.587, 0.5605], ["O", 0.3182, 0.2224, 0.2777], ["O", 0.2577, 0.9615, 0.5633], ["Al", 0.6029, 0.2088, 0.665], ["Sr", 0.3593, 0.8843, 0.6343], ["Al", 0.6738, 0.744, 0.4297], ["O", 0.9406, 0.9023, 0.8435], ["O", 0.9584, 0.4152, 0.7398], ["O", 0.3544, 0.8089, 0.3819], ["Al", 0.7564, 0.3516, 0.2798], ["Sr", 0.9393, 0.9641, 0.4939], ["O", 0.5237, 0.1763, 0.5299], ["Sr", 0.8765, 0.6178, 0.452], ["O", 0.0742, 0.4809, 0.3843], ["O", 0.767, 0.25, 0.6413], ["O", 0.8191, 0.8551, 0.6748], ["O", 0.216, 0.4784, 0.7218], ["O", 0.0532, 0.2264, 0.7678], ["O", 0.9575, 0.8891, 0.2804], ["O", 0.4333, 0.9615, 0.7929], ["Al", 0.3907, 0.1356, 0.5712], ["Sr", 0.9698, 0.8896, 0.7496], ["Al", 0.6279, 0.3398, 0.5038], ["Sr", 0.2085, 0.7702, 0.8139], ["O", 0.0337, 0.4392, 0.194], ["H", 0.711, 0.4743, 0.2165], ["H", 0.2225, 0.3919, 0.238], ["H", 0.555, 0.6097, 0.2349], ["H", 0.9513, 0.4224, 0.1768], ["H", 0.8821, 0.8417, 0.8683], ["H", 0.5633, 0.3058, 0.9316], ["H", 0.356, 0.6313, 0.9307], ["H", 0.218, 0.9431, 0.9105]]}, "structure_after_r2scan": {"lattice_angstrom": [[10.97, 0.0, 0.0], [-5.485, 9.5, 0.0], [0.0, 0.0, 28.203]], "sites_fractional": [["W", 0.1846, 0.6288, 0.0607], ["S", 0.851, 0.2955, 0.0046], ["S", 0.8482, 0.292, 0.1156], ["W", 0.3504, 0.9616, 0.0609], ["S", 0.0178, 0.6287, 0.0051], ["S", 0.0182, 0.6302, 0.1163], ["W", 0.1845, 0.1287, 0.0602], ["S", 0.851, 0.7952, 0.005], ["S", 0.8518, 0.7964, 0.1165], ["W", 0.3515, 0.4618, 0.0603], ["S", 0.0176, 0.1288, 0.0046], ["S", 0.018, 0.1284, 0.116], ["W", 0.5173, 0.7945, 0.0604], ["S", 0.1835, 0.4612, 0.0051], ["S", 0.1853, 0.4615, 0.1161], ["W", 0.5173, 0.2948, 0.0607], ["S", 0.1847, 0.9621, 0.0048], ["S", 0.185, 0.9626, 0.1166], ["W", 0.685, 0.6288, 0.0611], ["S", 0.3516, 0.2954, 0.0046], ["S", 0.3505, 0.295, 0.1163], ["W", 0.8512, 0.9621, 0.0605], ["S", 0.519, 0.6283, 0.0051], ["S", 0.5172, 0.6282, 0.1165], ["W", 0.6831, 0.1274, 0.0599], ["S", 0.3507, 0.7952, 0.0049], ["S", 0.3514, 0.7959, 0.1165], ["W", 0.8512, 0.4616, 0.0608], ["S", 0.5162, 0.1281, 0.0047], ["S", 0.5173, 0.1276, 0.1164], ["W", 0.0183, 0.7964, 0.0605], ["S", 0.6847, 0.4621, 0.0054], ["S", 0.6843, 0.4613, 0.1165], ["W", 0.0171, 0.2948, 0.0608], ["S", 0.6839, 0.9607, 0.0046], ["S", 0.6841, 0.962, 0.1162], ["O", 0.9149, 0.0766, 0.331], ["O", 0.4987, 0.8414, 0.5572], ["Sr", 0.0986, 0.0816, 0.6308], ["Al", 0.9335, 0.3379, 0.4982], ["Sr", 0.2674, 0.9849, 0.4637], ["Al", 0.571, 0.7965, 0.2849], ["Sr", 0.4574, 0.4912, 0.8534], ["Sr", 0.2819, 0.3224, 0.493], ["O", 0.1163, 0.4472, 0.4865], ["O", 0.1666, 0.4059, 0.2538], ["O", 0.8833, 0.1735, 0.4723], ["Al", 0.6424, 0.8732, 0.5926], ["Al", 0.2148, 0.2724, 0.797], ["O", 0.1708, 0.0804, 0.791], ["Al", 0.3006, 0.8438, 0.322], ["O", 0.9883, 0.1404, 0.2281], ["Al", 0.9133, 0.5191, 0.7861], ["O", 0.583, 0.8849, 0.6482], ["Sr", 0.5291, 0.2204, 0.8207], ["Sr", 0.0375, 0.2484, 0.4034], ["O", 0.5977, 0.3638, 0.6638], ["O", 0.0449, 0.5127, 0.823], ["O", 0.6389, 0.5925, 0.4019], ["O", 0.1294, 0.9379, 0.6903], ["O", 0.307, 0.9178, 0.2069], ["Sr", 0.6672, 0.2572, 0.3932], ["O", 0.9155, 0.3316, 0.56], ["Sr", 0.8352, 0.1926, 0.7198], ["O", 0.5375, 0.6595, 0.7062], ["Al", 0.0902, 0.813, 0.5587], ["Sr", 0.4517, 0.4329, 0.6179], ["Sr", 0.2712, 0.6086, 0.4261], ["O", 0.1778, 0.2272, 0.8635], ["O", 0.3322, 0.4283, 0.4077], ["O", 0.7331, 0.432, 0.7946], ["Sr", 0.1694, 0.0203, 0.2359], ["O", 0.5301, 0.7962, 0.4338], ["O", 0.6821, 0.7301, 0.591], ["Al", 0.8366, 0.776, 0.6295], ["O", 0.3613, 0.7939, 0.7116], ["O", 0.5045, 0.0512, 0.4424], ["O", 0.7152, 0.7371, 0.4878], ["Al", 0.4143, 0.197, 0.3113], ["O", 0.5188, 0.3484, 0.4588], ["O", 0.5547, 0.1168, 0.7155], ["O", 0.685, 0.5048, 0.5403], ["Al", 0.3693, 0.64, 0.6968], ["O", 0.247, 0.4519, 0.812], ["O", 0.2909, 0.2183, 0.5683], ["Sr", 0.3289, 0.4421, 0.319], ["O", 0.2083, 0.968, 0.8801], ["O", 0.4023, 0.3316, 0.7845], ["O", 0.9889, 0.7013, 0.7725], ["O", 0.4403, 0.5345, 0.5365], ["Al", 0.4974, 0.9494, 0.7433], ["O", 0.1383, 0.6977, 0.3033], ["O", 0.7713, 0.491, 0.2398], ["O", 0.7032, 0.9308, 0.2519], ["O", 0.8347, 0.4523, 0.3291], ["O", 0.3453, 0.5908, 0.904], ["Al", 0.8695, 0.2053, 0.6042], ["Al", 0.1787, 0.385, 0.6711], ["Sr", 0.5567, 0.0416, 0.234], ["O", 0.5191, 0.3343, 0.8928], ["Sr", 0.8255, 0.4727, 0.6038], ["O", 0.1044, 0.6858, 0.5935], ["Sr", 0.771, 0.651, 0.3155], ["Al", 0.4901, 0.4226, 0.4077], ["O", 0.8371, 0.6408, 0.6608], ["O", 0.7899, 0.3721, 0.478], ["Sr", 0.3302, 0.1414, 0.7197], ["O", 0.1353, 0.0993, 0.4414], ["Al", 0.1249, 0.0523, 0.8513], ["Al", 0.5071, 0.9264, 0.4052], ["O", 0.5736, 0.2256, 0.2864], ["O", 0.6492, 0.7923, 0.3374], ["O", 0.9734, 0.8598, 0.5869], ["O", 0.5215, 0.6203, 0.2654], ["O", 0.4275, 0.1053, 0.6293], ["O", 0.2674, 0.292, 0.6739], ["O", 0.9744, 0.6996, 0.3771], ["O", 0.0124, 0.263, 0.6457], ["O", 0.822, 0.9004, 0.4104], ["Sr", 0.0583, 0.9501, 0.3613], ["O", 0.6573, 0.9418, 0.7437], ["O", 0.0453, 0.795, 0.4982], ["Sr", 0.0698, 0.6957, 0.691], ["Sr", 0.6484, 0.512, 0.728], ["Al", 0.0141, 0.5799, 0.3466], ["O", 0.4235, 0.8202, 0.2852], ["O", 0.3002, 0.5513, 0.6394], ["Sr", 0.6362, 0.0505, 0.5088], ["O", 0.482, 0.3157, 0.36], ["Al", 0.7613, 0.96, 0.3621], ["Al", 0.9847, 0.2985, 0.2337], ["O", 0.6566, 0.0359, 0.3706], ["Al", 0.6559, 0.8418, 0.6952], ["Al", 0.8837, 0.0087, 0.2698], ["O", 0.8003, 0.0351, 0.578], ["O", 0.8186, 0.252, 0.2553], ["Al", 0.1051, 0.4342, 0.773], ["Al", 0.6233, 0.6281, 0.5355], ["Sr", 0.1172, 0.4048, 0.8836], ["Sr", 0.2129, 0.6753, 0.2261], ["O", 0.3035, 0.0084, 0.318], ["Sr", 0.2574, 0.5942, 0.5566], ["O", 0.3051, 0.2406, 0.2796], ["O", 0.269, 0.9537, 0.5534], ["Al", 0.5869, 0.2015, 0.66], ["Sr", 0.3616, 0.8668, 0.6238], ["Al", 0.6607, 0.749, 0.4292], ["O", 0.9447, 0.9216, 0.8484], ["O", 0.9588, 0.4407, 0.7389], ["O", 0.3361, 0.8291, 0.3816], ["Al", 0.752, 0.3527, 0.2785], ["Sr", 0.9309, 0.9733, 0.4959], ["O", 0.5411, 0.2014, 0.5387], ["Sr", 0.8612, 0.6255, 0.453], ["O", 0.0827, 0.4813, 0.3727], ["O", 0.7464, 0.2245, 0.6385], ["O", 0.8262, 0.8858, 0.675], ["O", 0.2139, 0.5004, 0.7209], ["O", 0.0527, 0.2483, 0.7666], ["O", 0.9456, 0.8884, 0.2792], ["O", 0.425, 0.9685, 0.7955], ["Al", 0.3833, 0.1276, 0.5714], ["Sr", 0.9638, 0.9048, 0.7518], ["Al", 0.6291, 0.3526, 0.5045], ["Sr", 0.207, 0.7898, 0.8219], ["O", 0.0052, 0.4453, 0.197], ["H", 0.6983, 0.4718, 0.2177], ["H", 0.1987, 0.3388, 0.2471], ["H", 0.5161, 0.5972, 0.2324], ["H", 0.9183, 0.4494, 0.1979], ["H", 0.9077, 0.8492, 0.8721], ["H", 0.5728, 0.3509, 0.9213], ["H", 0.3855, 0.6538, 0.9303], ["H", 0.2711, 0.0184, 0.9057]]}, "definitions": "The barrier for holes is the channel's valence edge less the insulator's, and that for electrons is the insulator's conduction edge less the channel's. By our own rule, the glass's valence edge passes over one filled level for every 20 anions, which in oxides usually puts it 0.2 to 0.7 eV under the highest, and with nitrogen can put it further. Its conduction edge passes over up to as many empty levels that are spread over fewer than ten atoms.", "run_times": ["r²SCAN and HSE06 on the channel in our DFT code, 2 runs (3 to 12 atoms): 22 to 28 s each on 16 vCPUs (AMD EPYC, Intel Xeon).", "melt, quench and vibrations of the glass with PET-MAD, 6 runs (108 atoms): 1,453 to 2,055 s each on 4 vCPUs (AMD EPYC).", "r²SCAN relaxation of the glass in our DFT code, 6 runs (108 atoms): 130 to 742 s each on 16 vCPUs (AMD EPYC).", "levels of the glass in our DFT code, once with HSE06 and twice with dielectric-dependent PBE0, 6 runs (108 atoms): 203 to 327 s each on 16 vCPUs (AMD EPYC).", "melt and quench of the film with PET-MAD, 16 runs (138 atoms): 808 to 5,448 s each on 4 vCPUs (AMD EPYC, Intel Xeon).", "relaxation of the sheet on the film with PET-MAD and D3, 16 runs (174 atoms): 375 to 2,332 s each on 4 vCPUs (AMD EPYC).", "r²SCAN+rVV10 relaxation of the stack in our DFT code, 16 runs (174 atoms): 80 to 173 s each on 16 vCPUs (AMD EPYC)."]}